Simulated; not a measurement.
{"formula": "ZrNi4Cd", "space_group": "F-43m", "property": "orbital make-up of the electronic states", "method": {"name": "r²SCAN, with Löwdin's projections of the states", "program": "our DFT code", "known_error": "In our tests on 61 crystals, our DFT code and VASP agreed within 0.05 eV on a centre and 1 point on a share nine times in ten, but another choice of orbitals often changes a share by 10 to 60% of itself, and typically moves a centre by 0.1 eV, or by 0.3 for an early metal's d and 0.7 for a metal's p."}, "notes": ["Our DFT code projects the states on free atoms' orbitals, made orthogonal by Löwdin's method, and our own script averages over energy, so counts and shares are approximate.", "A shell's centre is the mean energy of the middle 80% of its filled states, over all its element's atoms, and its marks are the means around their 10% and 90% points. Its count includes its share of the bonds, so a formally empty shell has one too.", "In our tests against measurement (in arXiv:1505.05245 and arXiv:2007.11150), r²SCAN put the d states of Zn and Cd 1.6 to 3.2 eV too high.", "Energies are from the Fermi level, and states are counted down to −12 eV, or −17 for Zr 4d and Cd 4d. A shell may have gaps between its marks, so its centre is a mean and needn't be a level. Weight in a distant band can pull a mark far out, and the centre too.", "Densities of states are of both spins, and are converged to about 5%, except beside narrow peaks and in dips. Those at the Fermi level are averaged over about 0.1 eV, so beside a steep edge they take in its tail.", "The rest of the states lies in shells that aren't named, such as most elements' outer s, or in no orbital, as between the atoms. Most metals' empty p shells aren't projected on, so their neighbours' counts and shares take in part of that weight."], "structure": {"cell": {"a": 6.833}, "sites": [["Zr", "4a", 0, 0, 0], ["Ni", "16e", 0.6245, 0.6245, 0.6245], ["Cd", "4c", 0.25, 0.25, 0.25]], "relaxed_in": "r²SCAN", "starting_structure": "a calculated one, made by putting other elements into a structure from the Materials Project or the Crystallography Open Database and relaxing it with the learned potential PET-OMat"}, "values": {"filled_shells": {"Zr 4d": {"electrons_per_atom": 3.4, "centre_eV": -2.83, "lower_mark_eV": -5.5, "upper_mark_eV": -0.9}, "Ni 3d": {"electrons_per_atom": 8.9, "centre_eV": -2.06, "lower_mark_eV": -3.6, "upper_mark_eV": -0.7}, "Cd 4d": {"electrons_per_atom": 9.9, "centre_eV": -9.38, "lower_mark_eV": -9.5, "upper_mark_eV": -9.2}}, "states_at_the_fermi_level_per_eV_per_atom": 0.59, "mean_states_per_eV_per_atom_in_ranges_from_the_fermi_level": {"−1.5 to 0 eV": 1.54, "−0.3 to 0 eV": 0.64, "0 to 0.3 eV": 0.64, "0 to 1.5 eV": 0.5}, "shares_at_the_fermi_level_percent": {"Ni 3d": 71, "Zr 4d": 10, "the rest": 18}, "states_at_the_fermi_level_per_eV_per_atom_of_its_element": {"Zr 4d": 0.36, "Ni 3d": 0.62, "Cd 4d": 0.009}}, "ground_state": {"method": "r²SCAN", "program": "our DFT code", "energy_above_hull_meV_per_atom": 0, "magnetic_order": "none"}, "notes_on_the_results": {"notes": ["Within 1.5 eV of the Fermi level the density of states, per eV and atom and averaged over about 0.1 eV, is highest (3.22) at −1.15 eV. It stays above half of that from −1.38 to −0.78 eV. Within 1.5 eV of the Fermi level it is lowest (0.14) at +1.25 eV."]}, "run_times": {"this_property": ["Our DFT code, r²SCAN single point with density of states (6 atoms, 9×9×9 k-mesh, 17×17×17 k-mesh for the density of states): 41 s on 4 vCPUs (Intel Xeon)."]}}